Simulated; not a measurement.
{"formula": "Pb2ZrTiO6", "space_group": "R3m", "property": "point defect", "of": {"defect": "interstitial Co"}, "method": {"name": "HSE06 supercell at one k-point, with the atoms relaxed from where r²SCAN left them after a search in PBEsol, and corrected for its size, with r²SCAN's changes of energy in a larger supercell of 130 atoms", "program": "VASP 6.6.1, with our DFT code for the band gap and the permittivities, and pydefect 0.10.1 for the correction", "known_error": "Twelve levels of V to Ni in five semiconductors, none an oxide or halide, lay 0.2 eV too near the valence band on average and up to 0.75; those tests had no larger supercell and no relaxation in the hybrid. This method failed a later check on impurities of many sorts, though it would have passed without the cases in Ge. It missed 11 of 52 measured levels, and we allowed at most a fifth. With each missed one put at a band edge, it was off by 17% of the gap on average, and a guess of mid-gap by 24%. That leaves out 54 more, which it hadn't settled or hadn't been run for. Of the 33 in hosts other than Ge it missed 2, and was off by 9%, against that guess's 24%."}, "notes": ["Charges from +4 to +1 were calculated, in a supercell of 60 atoms whose images lie 10.0 Å apart. There, at one mean-value k-point, away from Γ, VASP relaxed 34 defect structures with PBEsol, and then, with r²SCAN, the best at each charge that the defect held. A relaxation stops, often at its first step in the second functional, once it is predicted to gain under 4 meV more in the first or 8 meV in the second, and that gain is counted. One that runs out of steps may have up to 50 meV left. The size correction (after Kumagai and Oba) uses a static permittivity of 30 to 171 by axis.", "Only its likeliest places were calculated, so a lower one may have been missed. Only the nearest neighbours are listed, so longer bonds may be left out.", "In such a compound of Pb and Ti, HSE06's gap may be too wide as well as too narrow, and the levels' depths err with it.", "The remaining notes are on the crystal's structure and ground state.", "In a wide-gap oxide of Ti, V, Nb, Ta, Mo or W, the gap in r²SCAN is typically 0 to 15% below the measured edge of absorption, by our tests."], "caution": "Some of these results are doubtful; see the notes after them.", "structure": {"cell": {"a": 5.735, "c": 14.245}, "sites": [["Pb", "3a", 0, 0, 0], ["Pb", "3a", 0, 0, 0.4975], ["Zr", "3a", 0, 0, 0.7296], ["Ti", "3a", 0, 0, 0.2297], ["O", "9b", 0.1667, 0.8333, 0.2936], ["O", "9b", 0.1768, 0.8232, 0.7987]], "relaxed_in": "r²SCAN", "starting_structure": "a calculated one from the Materials Project"}, "values": {"host_band_gap_eV": 3.89, "stable_charges": [4, 3, 2, 1, 0], "further_charges_may_be_stable": true, "transition_levels": [{"charges": "+4/+3", "above_valence_band_eV": 0.17, "below_conduction_band_eV": 3.72}, {"charges": "+3/+2", "above_valence_band_eV": 1.24, "below_conduction_band_eV": 2.66}, {"charges": "+2/+1", "above_valence_band_eV": 2.47, "below_conduction_band_eV": 1.43}, {"charges": "+1/0", "above_valence_band_eV": null, "below_conduction_band_eV": null}], "capture_of_a_carrier": {"charge_before": 1, "captures": "hole", "zero_phonon_line_eV": 2.47, "relaxation_energy_eV": 1.4, "mean_phonon_energy_meV": 52, "huang_rhys_factor": null, "classical_barrier_to_nonradiative_capture_eV": 0.2, "emission_peak_if_radiative_eV": 1.07, "emission_width_at_300_K_eV": 0.73}}, "ground_state": {"method": "r²SCAN", "program": "our DFT code", "energy_above_hull_meV_per_atom": 31, "magnetic_order": "none"}, "notes_on_the_results": {"notes": ["VASP then relaxed the perfect cell and four of the defect's structures in HSE06, on the same lattice. The perfect cell's atoms moved by up to 0.03 Å, which gained 0.04 eV, and the defect's structures were given the same moves beforehand. The valence-band top is the perfect cell's highest level, moved by r²SCAN's step from its k-point to the true top. The gap of 3.89 eV is HSE06's by our DFT code on r²SCAN's structure, plus the 0.01 eV by which relaxing widened it at the cell's k-point. These values leave out spin–orbit coupling, which narrows the ground state's gap by 0.04 eV.", "With r²SCAN, VASP also relaxed the states that are stable or nearly so in a larger supercell, of 130 atoms whose images lie 12.8 Å apart, and corrected them likewise. That changed their energies by +0.06 eV at +4, +0.11 eV at +3, +0.13 eV at +2 and +0.10 eV at +1. HSE06 wasn't run in that cell, and its energies at those charges are given the same changes.", "As the Fermi level rises through the gap, the defect's charge goes from +4 to +3, then +2, then +1, then 0. (+4/+3) lies 0.17 eV above the valence-band top and 3.72 eV below the conduction-band bottom. (+3/+2) lies 1.24 eV above the valence-band top and 2.66 eV below the conduction-band bottom. (+2/+1) lies 2.47 eV above the valence-band top and 1.43 eV below the conduction-band bottom. (+1/0) isn't settled: at a charge of 0, a further electron may well be held like the one before it, but this method can't show by how much. It isn't known whether the defect can turn negative.", "Counting from the valence-band top, the study from r²SCAN's energies, in HSE06's gap of 3.88 eV on r²SCAN's structure, has (+4/+3) at 0.55 eV; (+3/+2) at 1.39 eV; (+2/+1) at 2.39 eV; (+1/0) not settled.", "At a charge of +3, with two unpaired electrons and 89% of the atoms' spin on one Co, it has 4 O at 1.85 Å, and one Pb atom has moved 0.8 Å away from it. At a charge of +2, with one unpaired electron and 79% of the atoms' spin on one Co, it has 4 O at 1.93 Å, and one Pb atom has moved 0.7 Å away from it. At a charge of +4, with three unpaired electrons and 66% of the atoms' spin on one Co, it has 4 O at 1.81 Å, and one Pb atom has moved 0.8 Å away from it. At a charge of +1, with two unpaired electrons and 86% of the atoms' spin on one Co, it has 4 O at 2.08 to 2.15 Å, and one Pb atom has moved 0.7 Å away from it.", "The defect's own relaxation in HSE06 gained 0.05 eV at +4, 0.04 eV at +3, 0.03 eV at +2 and 0.03 eV at +1.", "At a charge of +1 the defect can capture a hole from the valence-band top, which frees 2.47 eV. The atoms then move, by 7.2 amu^½ Å in mass-weighted distance, and give 1.40 eV to phonons, so the emission peaks at 1.07 eV. Of that relaxation, 0.31 eV is the correction for the cell's size, mostly for the ions' polarisation beyond it. The motion and its forces are only those within the cell. By the forces that set off that motion, the phonons' mean energy is 52 meV, and so the Huang–Rhys factor is 27. That makes the band 0.63 eV wide at half its height in the cold, and 0.73 eV at 300 K. The two states' parabolas cross 0.20 eV up, which is the classical barrier to capture without light. Any error in HSE06's gap passes into these energies. Stiff modes rule the phonons' mean energy, and far softer ones the atoms' motion, so that Huang–Rhys factor can't be trusted. This isn't the light of a transition within Co's own d or f shells, which wasn't calculated. In our one test, HSE06 put the emission of C in GaN 0.6 eV too low.", "At a charge of +3 at least one starting structure didn't settle, or rearranged the whole cell, and is left out. Where Co has a partly filled d or f shell, its levels are less sure, since its starting structures and spins come from semilocal functionals, and a hybrid too can misplace such a shell. That near the valence-band top, and at so high a charge, (+4/+3) may not lie in the gap at all, given the error of the correction for the cell's size.", "In r²SCAN another spin lay about as low at a charge of +1. The hybrid may not have been run with that spin, so such a charge may be more stable than it seems here.", "The functionals r²SCAN, HSE06 and DD-RSH-CAM agree that this defect can turn positive (a donor level), and that it is stable at a charge of +4, +3, +2, +1 and 0. A level counts here however deep it is, and needn't dope the crystal. Further charges may be stable in each. Of the levels that can be compared, (+4/+3) differs most: r²SCAN, HSE06 and DD-RSH-CAM put it 14%, 4% and 4% of the way up their gaps, and differ by 10% of the gap. Levels that aren't settled in r²SCAN, HSE06 or DD-RSH-CAM are left out of this comparison, and the functionals may differ more on those. These results aren't independent: each hybrid starts from r²SCAN's structures and spins and tries no other charge, and r²SCAN takes HSE06's band edges.", "Across a series of dopants between the atoms in this crystal, r²SCAN, HSE06 and DD-RSH-CAM only partly agree on the trend of the levels that all three give as values. Among 6 dopants, 13 pairs of those levels have the same charges and lie at least 5% of the gap apart in some functional, and all three put 9 of these pairs in the same order. That leaves out any level that one of them doesn't settle, on which they may agree less. On whether a dopant can turn positive, negative, both or neither anywhere in the gap, they agree for 5 of the 5 whose stable charges all three give.", "The remaining notes are on the crystal's structure and ground state.", "Another structure of this formula, one from the Materials Project in space group P4mm, lies 10 meV per atom below the crystal."]}, "run_times": {"this_property": ["Our DFT code, r²SCAN single point (10 atoms, 4×4×4 k-mesh): 6 s on 4 vCPUs (AMD EPYC).", "Our DFT code, HSE06 single point with band energies (10 atoms, 50 k-points, bands at 3 k-points): 34 s on 16 vCPUs (AMD EPYC).", "Our DFT code, r²SCAN single point with band energies (10 atoms, 5×5×5 k-mesh, bands at 4 k-points): 7 s on 4 vCPUs (AMD EPYC).", "Our DFT code, r²SCAN DFPT Γ-point phonons, permittivity and Born charges with their ground state (10 atoms, 4×4×4 k-mesh, further k-points of its own for the field's response): 17 s on 16 vCPUs (AMD EPYC).", "Our DFT code, r²SCAN DFPT Γ-point phonons with their ground state (10 atoms, 320 k-points): 36 s on 16 vCPUs (AMD EPYC).", "pydefect, finite-size charge corrections, 51 runs: 1 to 4 s each on 4 vCPUs, summing to 2.0 min.", "Its runs, timed or not, include those on the perfect crystal, and the semilocal search for the defect's structures."]}}